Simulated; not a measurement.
{"formula": "Rb2CuSbCl6", "space_group": "Fm-3m", "property": "band gap", "method": {"name": "HSE06, without phonons or spin–orbit coupling, but for the values that name the coupling", "program": "dft", "known_error": "In our tests on 80 compounds of Cu or Ag, HSE06 missed the measured gap by 0.35 eV on average, and was usually too narrow."}, "notes": ["HSE06's band edges were sought on its k-mesh, at points where the ground state's bands lie at or near their edges, and where its own levels pointed to a narrower gap. So a place that symmetry doesn't fix is usually taken from those bands, and is only rough.", "The change that spin–orbit coupling makes to the gap is from HSE06 made self-consistent with it.", "Coordinates of k are in the reciprocal axes of the conventional cell.", "The remaining notes are on the crystal's structure and ground state.", "r²SCAN binds monovalent Cu in halides too weakly against divalent Cu and the metal, by 0.3 to 0.5 eV for each Cu atom in our tests against measurement. So it makes the real CuCl, CuBr and CuI unstable, and halides with less Cu too stable."], "structure": {"cell": {"a": 10.216}, "sites": [["Rb", "8c", 0.25, 0.25, 0.25], ["Cu", "4a", 0, 0, 0], ["Sb", "4b", 0.5, 0.5, 0.5], ["Cl", "24e", 0.2409, 0, 0]], "relaxed_in": "r²SCAN+rVV10", "starting_structure": "a calculated one from the Open Quantum Materials Database"}, "values": {"band_gap_eV": 1.63, "gap_type": "indirect", "valence_top_at": "X", "conduction_bottom_at": "L", "least_direct_gap_eV": 2.85, "least_direct_gap_at": "near k = (0.71, 0.48, 0.3)", "band_gap_with_spin_orbit_eV": 1.59, "least_direct_gap_with_spin_orbit_eV": 2.62}, "ground_state": {"method": "r²SCAN+rVV10", "program": "dft", "energy_above_hull_meV_per_atom": 19, "band_gap_eV": 0.82, "band_gap_with_spin_orbit_eV": 0.8, "magnetic_order": "none"}, "run_times": {"this_property": ["HSE06 single point with band energies, 2 runs (10 atoms): 14 s (16 k-points, bands at 2 k-points) and 49 s (4×4×4 k-mesh, bands at 1 k-point) on 16 vCPUs (Intel Xeon).", "HSE06+SOC single point with band energies (10 atoms, 16 k-points, bands at 2 k-points): 67 s on 16 vCPUs (Intel Xeon).", "Together these used 35 vCPU-minutes."]}}